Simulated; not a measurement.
{"formula": "Sr2ZnGa", "space_group": "P2_1/m", "property": "Bader charges", "method": {"name": "r²SCAN, with Bader's analysis of the density", "program": "our DFT code", "known_error": "In our tests on over 100 crystals, our DFT code's and VASP's mean charges of an element differed by 0.01 e in the median, and by about 0.3 e at most, in perchlorates, where our DFT code's match a calculation with all the electrons."}, "notes": ["A Bader charge is not an oxidation state: in a salt it's usually smaller, and in an alloy it also counts how the atoms share the space.", "Our own script averages the atoms' charges, and gives any maximum of the density on a bond between two like atoms of a non-metal or metalloid to those atoms.", "Electrons between the atoms, as in an electride, count as an atom's unless the density has a maximum there."], "caution": "The crystal's structure or ground state is in some doubt; see the notes after the results.", "structure": {"cell": {"a": 6.244, "b": 4.601, "c": 9.087, "beta": 107.91}, "sites": [["Sr", "2e", 0.2136, 0.25, 0.4315], ["Sr", "2e", 0.7156, 0.25, 0.9257], ["Zn", "2e", 0.6768, 0.25, 0.2734], ["Ga", "2e", 0.1611, 0.25, 0.7811]], "relaxed_in": "r²SCAN", "starting_structure": "a calculated one from the Alexandria database"}, "values": {"mean_charges_e": {"Sr": 1.26, "Zn": -1.02, "Ga": -1.5}, "mean_basin_volumes_Å3": {"Sr": 24.0, "Zn": 35.1, "Ga": 41.1}}, "ground_state": {"method": "r²SCAN", "program": "our DFT code", "energy_above_hull_meV_per_atom": 19, "magnetic_order": "none"}, "notes_on_the_results": {"notes": ["The remaining notes are on the crystal's structure and ground state.", "Learned potentials relaxed some other structures of this formula and put them higher, and DFT didn't calculate them, so one may still be lower."]}, "run_times": {"this_property": ["Our DFT code, r²SCAN single point with Bader charges (8 atoms, 378 k-points): 17 s on 16 vCPUs (AMD EPYC)."]}}